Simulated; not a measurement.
{"formula": "Ti2GeC", "space_group": "P6_3/mmc", "property": "sound speeds, the Debye temperature, and rough estimates of the thermal conductivity", "method": {"name": "Christoffel's equation for sound, starting from the crystal as relaxed in LAK", "program": "VASP 6.6.1", "run_in": "LAK", "by_quantity": ["Debye temperature, longitudinal speed of sound, transverse speed of sound: LAK, from the elastic constants"], "in_general": "The elastic constants, from strained cells in the ground state's own method, give the speeds and the Debye temperature. Cahill's model gives the conductivity of a glass, and Slack's formula a rough one for the crystal, with no scattering calculated and the anharmonicity guessed from Poisson's ratio. In our test on 51 measured crystals, with r²SCAN's elastic constants, Slack's was typically off by a factor of 2.6, either way. The ground state's own program gives the stresses. Our own scripts fit the elastic constants to them, and apply the published formulas."}, "values": {"longitudinal_sound_speed_of_a_polycrystal_in_km/s": 7.56, "shear_sound_speed_of_a_polycrystal_in_km/s": 4.57, "Debye_mean_of_the_sound_speeds_in_km/s": 5.05, "highest_sound_speed_in_any_direction_in_km/s": 7.73, "lowest_sound_speed_in_any_direction_in_km/s": 4.34, "acoustic_impedance_of_a_polycrystal_in_MRayl": 41.7, "Debye_temperature_from_the_elastic_constants_in_K": 631, "least_lattice_thermal_conductivity_at_300_K_by_Cahill's_model_in_W/(m_K)": 1.29, "lattice_thermal_conductivity_at_300_K_by_Slack's_formula_in_W/(m_K)": null}, "structure": {"cell": {"a": 3.103, "c": 13.009}, "sites": [["Ti", "4f", "1/3", "2/3", 0.5891], ["Ge", "2c", "1/3", "2/3", 0.25], ["C", "2a", 0, 0, 0]], "relaxed_in": "LAK", "starting_structure": "a calculated one from the Materials Project"}, "notes_on_the_results": {"notes": ["Sound, from the elastic constants by VASP's LAK: in a polycrystal 7.56 km/s lengthwise and 4.57 in shear, from a bulk modulus of 161 GPa, a shear modulus of 115 GPa and a density of 5.52 g/cm³. Its acoustic impedance is 41.7 MRayl.", "The three waves' speeds in km/s are 7.35, 4.82 and 4.48 along a; 7.52, 4.82 and 4.82 along c. Over all directions they range from 4.34 to 7.73.", "Debye temperature: 631 K, from a mean speed of 5.05 km/s, which is over the single crystal's directions and weights the slowest waves most.", "Cahill's model gives 1.29 W/(m K) at 300 K for the conductivity that its lattice would have as a glass, which is roughly the least that it could have.", "In LAK it is a metal, whose electrons carry and scatter heat, so Slack's estimate is left out."]}, "run_times": {"this_calculation": ["The learned potential PET-OMat, finite-difference Hessian to precondition DFT's relaxation, 4 runs (8 atoms): 7 to 8 s each on 4 vCPUs (AMD EPYC), summing to 30 s.", "VASP, LAK relaxation in a fixed cell for the elastic constants, 2 runs (8 atoms, 2,904 k-points, 3 steps): 12 min each on 16 vCPUs (AMD EPYC).", "VASP, LAK relaxation in a fixed cell for the elastic constants, 2 runs (8 atoms, 2,904 k-points): 70 min (3 steps) and 1.8 h (8 steps) on 32 vCPUs.", "Together these used 103 vCPU-hours."]}}